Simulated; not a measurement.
{"formula": "Ta2NiS5", "space_group": "Cmcm", "property": "each d shell's own U and V, and the gap and moments with them", "method": {"name": "linear response for U and V in r²SCAN, starting from the crystal as relaxed in r²SCAN+rVV10", "program": "dft", "settings": {"element": "Ta"}, "run_in": "r²SCAN+U+V", "as_run": ["The DFT code calculated U and V by linear response in r²SCAN, without spin and with no atom moved, and repeated that until they were self-consistent."], "by_quantity": ["band gap: r²SCAN with its own U and V"], "in_general": "U, the repulsion within a d shell, and V, that with the ligands' p shells, come from their occupations' response to shifted levels, self-consistently in r²SCAN, on the ground state's structure and magnetic order. A U belongs to its functional and orbitals, here the 2+ ions'. Gaps missed measured ones by 0.4 eV on average in chlorides, bromides and chalcogenides, and 1 in oxides. MnF₂'s is over 3 eV too narrow. The DFT code calculates the states, their responses and each U and V. Our own scripts take means, gaps and orbitals' shares from its outputs, and the middle of any V that it gives only as a range.", "caveats": ["U and V are calculated, but the orbitals on which they act were chosen here partly for giving gaps nearer to some measured ones, perhaps including this crystal's."]}, "notes": ["The DFT code calculated U and V by linear response in r²SCAN, without spin and with no atom moved, and repeated that until they were self-consistent."], "values": {"mean_U_by_linear_response_in_r²SCAN_in_eV": 3.13, "mean_V_to_the_ligands_by_linear_response_in_r²SCAN_in_eV": 0.43, "band_gap_by_r²SCAN+U+V_in_eV": 0.64, "band_gap_by_r²SCAN+U_with_its_own_U_and_no_V_in_eV": 0.5, "largest_moment_of_an_atom_by_r²SCAN+U+V_in_μB": 0}, "structure": {"cell": {"a": 3.415, "b": 12.221, "c": 15.107}, "sites": [["Ni", "4c", 0, 0.2003, 0.25], ["Ta", "8f", 0, 0.2777, 0.6092], ["S", "4c", 0, 0.8196, 0.25], ["S", "8f", 0, 0.0862, 0.1368], ["S", "8f", 0, 0.3512, 0.0493]], "relaxed_in": "r²SCAN+rVV10", "starting_structure": "a calculated one from the Materials Project"}, "notes_on_the_results": {"notes": ["U: Ni 10.71 and Ta 3.13 eV. V: Ni–S 0.39 eV at 2.21 Å and 0.29 eV at 2.25 Å; Ta–S 0.42 eV at 2.42 Å and 0.46 eV at 2.56 Å, with 0.40 to 0.43 eV at lengths between.", "Raising the d levels of one Ta atom drives electrons out of its shell at 0.632 per eV with the potential held, and at 0.221 once the other electrons have responded. U is roughly the difference of those two rates' reciprocals.", "Occupations of the natural d orbitals, out of 1: Ta, 3.20 electrons, 0.42, 0.38, 0.35, 0.25, 0.20 of each spin; Ni, 9.07 electrons, 0.95, 0.93 × 2, 0.86 × 2 of each spin.", "Band gap: U and V give 0.64 eV, the same U alone gives 0.50 eV, and plain r²SCAN gives none.", "Within 0.3 eV of the k-mesh's band edges, the valence band is 59% S p, 21% Ni d and 18% Ta d, and the conduction band 73% Ta d, 15% S p and 4% Ni d. Here d is counted on the 2+ ions' orbitals."]}, "run_times": {"this_calculation": ["r²SCAN+U+V self-consistent Hubbard parameters by DFPT with ground states and bands (16 atoms, 12 k-points, 12-point q-mesh): 9.7 min on 32 vCPUs (Intel Xeon)."]}}